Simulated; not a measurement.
{"material": "amorphous Hf₅₁Ti₃₉Zr₁₀ oxide", "family": "amorphous high-κ oxides", "design": {"base": "Hf", "second": "Zr", "second_percent": 10, "third": "Ti", "third_percent": 39, "fourth": null, "fourth_percent": 0, "nitrogen": 0}, "nominal_atomic_percent": {"Hf": 17.0, "O": 66.67, "Ti": 13.0, "Zr": 3.33}, "method": "One cell of this glass, which learned potentials quenched from the melt and DFT then relaxed. One cell's values scatter about the glass's. Springs kept the hot anions from pairing. So fast a quench leaves more disorder than a real glass has, and the composition may really crystallise or unmix. VASP then calculated the cells in r²SCAN+rVV10 at one k-point, without spin. A cell counts as relaxed if no force is over 0.15 eV/Å. A learned potential proposes how the ions follow a strain or a field, and directions in which it slides are pinned. That can leave one cell's modulus a fifth too high. The moduli are Voigt's averages, an upper bound. Neighbours are counted within 1.32 times the cation's usual distance to its three nearest anions, and their means are over the cations. The mean bond length averages each kind of bond's median. The formation energy is from the elements' crystals and molecules, whose runs had their own cutoff and k-meshes, with no correction. The electrons' responses are plain r²SCAN's. The spectrum is of independent electrons on a finer mesh, with the empty bands raised by HSE06's shift. Tauc's line is fitted where α is 30,000 to 200,000 per cm, and no gap is given where it ends well below the cells' lowest transitions. The index is at 633 nm, from ε∞ in a finite field, with that spectrum's dispersion.", "check_against_measurements": {"summary": "Against measurements on dense films and bulk glasses of oxides and oxynitrides, this method's mean error, and its root-mean-square error in a change, were: density 1% low and 5% (45 cases); Young's modulus 18% low and 21% (29 cases); index 1% high and 3% (34 cases); dielectric constant κ 3% low and 37% (76 cases); Tauc gap 13% low and 23% (31 cases, and 1 with no value). Over amorphous materials of all sorts, they were 1% high and 2% for 50 bond lengths, and 1% high and 13% for 53 coordination numbers. No formation energy or thermal conductivity was compared.", "properties": {"density": {"bar": "met", "least_change_taken_as_resolved": "12%"}, "Young's modulus": {"bar": "missed, with an error in a change of 21% (23% among films), against a bar of 11% and 64% for predicting no change", "least_change_taken_as_resolved": "26%"}, "refractive index": {"bar": "missed, with an error in a change of 4.1% among films, against a bar of 3.5% and 19% for predicting no change", "least_change_taken_as_resolved": "7%"}, "dielectric constant κ": {"bar": "missed, with an error in a change of 37% (45% among films), against a bar of 15% and 90% for predicting no change", "least_change_taken_as_resolved": "57%"}, "Tauc gap": {"bar": "missed, with an error in a change of 23%, against a bar of 9% and 39% for predicting no change", "least_change_taken_as_resolved": "26%"}, "mean bond length": {"bar": "missed, with an error in a change of 2.7% among films, against a bar of 2% and 22% for predicting no change", "least_change_taken_as_resolved": "4%"}, "mean coordination number": {"bar": "missed, with an error in a change of 13% (15% among films), against a bar of 10% and 69% for predicting no change", "least_change_taken_as_resolved": "17%"}}}, "atoms_in_the_cell": {"Hf": 17, "O": 66, "Ti": 13, "Zr": 3}, "density_g_per_cm3": 6.813, "youngs_modulus_gpa": 120.535, "mean_coordination": 6.182, "mean_bond_length_angstrom": 2.046, "formation_energy_ev_per_atom": -3.548, "bulk_modulus_gpa": 98.834, "shear_modulus_gpa": 46.476, "failures": [], "structure_from_the_learned_potential": {"cubic_cell_side_angstrom": 10.671, "positions_angstrom": {"Hf": [[7.452, 0.644, 3.632], [8.918, 6.798, 8.4], [10.537, 3.507, 3.345], [2.264, 2.066, 7.625], [8.985, 6.464, 2.737], [5.127, 2.746, 4.869], [1.566, 8.753, 7.137], [3.915, 7.558, 1.056], [4.456, 2.194, 1.623], [1.646, 2.737, 10.664], [9.438, 8.147, 5.554], [1.204, 5.326, 8.658], [5.277, 9.956, 9.565], [10.286, 0.767, 5.277], [4.217, 10.495, 6.08], [0.915, 8.533, 3.017], [7.752, 4.88, 5.297]], "O": [[4.958, 6.573, 5.67], [4.861, 5.712, 8.395], [0.871, 4.593, 10.648], [10.582, 5.287, 2.175], [1.22, 7.614, 4.913], [8.66, 4.311, 3.445], [10.545, 7.281, 7.161], [7.887, 7.717, 1.524], [6.26, 1.078, 5.308], [1.35, 4.695, 6.756], [8.145, 8.475, 7.113], [3.622, 9.334, 10.649], [5.849, 9.247, 5.369], [2.848, 3.99, 8.874], [0.726, 2.973, 8.819], [5.036, 8.407, 8.267], [2.416, 6.953, 7.824], [7.622, 5.328, 1.538], [8.832, 8.379, 9.797], [9.383, 10.161, 0.94], [2.488, 0.021, 7.209], [3.538, 0.098, 4.216], [1.01, 2.104, 4.327], [5.974, 3.462, 0.934], [1.098, 9.347, 9.164], [2.239, 7.157, 2.155], [5.381, 3.46, 9.254], [7.441, 6.875, 4.288], [0.281, 6.914, 9.835], [1.263, 4.725, 4.136], [3.808, 2.063, 6.271], [10.45, 7.543, 1.432], [0.213, 2.59, 1.602], [3.369, 8.642, 6.214], [6.005, 8.404, 0.1], [0.031, 9.644, 6.142], [9.839, 4.981, 8.41], [9.103, 3.587, 5.962], [4.865, 7.746, 2.84], [6.92, 10.145, 2.162], [8.745, 1.023, 6.942], [7.375, 5.93, 9.528], [5.562, 0.198, 7.718], [9.65, 6.085, 4.967], [0.894, 10.42, 3.686], [2.768, 6.257, 10.508], [9.157, 1.676, 3.783], [8.436, 10.062, 4.947], [7.628, 5.845, 7.076], [6.205, 4.299, 3.889], [6.106, 3.911, 6.33], [5.104, 5.965, 0.586], [2.66, 1.106, 1.532], [3.591, 2.624, 3.481], [1.254, 9.418, 1.079], [6.025, 2.014, 3.032], [7.19, 10.612, 9.889], [0.477, 1.754, 6.776], [9.679, 8.283, 3.544], [8.045, 2.166, 1.428], [2.789, 1.306, 9.47], [7.614, 3.275, 8.506], [0.593, 0.937, 10.522], [3.369, 3.617, 0.727], [5.192, 1.066, 0.107], [9.024, 1.858, 9.795]], "Ti": [[4.165, 4.686, 9.936], [9.669, 1.327, 0.702], [6.395, 4.617, 8.012], [2.287, 1.092, 3.414], [1.051, 6.157, 0.897], [7.128, 3.688, 2.357], [2.058, 10.419, 10.429], [10.504, 8.636, 10.505], [5.721, 7.648, 4.435], [0.834, 5.806, 5.422], [6.806, 6.59, 0.398], [4.22, 7.18, 7.293], [7.657, 9.411, 0.714]], "Zr": [[7.341, 10.337, 6.767], [6.919, 2.169, 10.166], [9.572, 2.886, 7.818]]}}, "structure_relaxed_by_dft": {"cubic_cell_side_angstrom": 10.672, "positions_angstrom": {"Hf": [[7.431, 0.609, 3.67], [8.923, 6.798, 8.403], [10.514, 3.509, 3.348], [2.263, 2.068, 7.624], [8.972, 6.467, 2.737], [5.136, 2.744, 4.881], [1.565, 8.763, 7.139], [3.916, 7.556, 1.054], [4.469, 2.187, 1.632], [1.652, 2.739, 10.67], [9.446, 8.154, 5.558], [1.215, 5.33, 8.666], [5.264, 9.973, 9.584], [10.274, 0.768, 5.277], [4.22, 10.493, 6.088], [0.901, 8.535, 3.02], [7.756, 4.882, 5.289]], "O": [[4.969, 6.564, 5.667], [4.854, 5.707, 8.377], [0.883, 4.594, 10.651], [10.577, 5.293, 2.18], [1.194, 7.623, 4.912], [8.652, 4.332, 3.437], [10.549, 7.276, 7.158], [7.873, 7.722, 1.531], [6.238, 1.064, 5.332], [1.353, 4.675, 6.765], [8.164, 8.471, 7.138], [3.613, 9.333, 0.005], [5.862, 9.242, 5.378], [2.849, 3.979, 8.88], [0.734, 2.962, 8.832], [5.002, 8.412, 8.281], [2.407, 6.954, 7.82], [7.626, 5.334, 1.527], [8.825, 8.348, 9.819], [9.387, 10.16, 0.899], [2.493, 0.016, 7.214], [3.54, 0.101, 4.219], [0.992, 2.104, 4.323], [5.96, 3.47, 0.947], [1.092, 9.345, 9.167], [2.228, 7.169, 2.136], [5.404, 3.483, 9.268], [7.427, 6.858, 4.276], [0.292, 6.914, 9.834], [1.243, 4.726, 4.15], [3.81, 2.061, 6.277], [10.44, 7.547, 1.43], [0.221, 2.596, 1.609], [3.364, 8.634, 6.202], [5.997, 8.41, 0.098], [0.042, 9.653, 6.14], [9.854, 4.976, 8.414], [9.131, 3.584, 5.932], [4.865, 7.756, 2.832], [6.941, 10.17, 2.143], [8.747, 1.023, 6.926], [7.377, 5.927, 9.52], [5.551, 0.19, 7.729], [9.644, 6.096, 4.964], [0.887, 10.423, 3.685], [2.774, 6.247, 10.497], [9.119, 1.67, 3.775], [8.438, 10.046, 4.967], [7.645, 5.844, 7.069], [6.209, 4.291, 3.891], [6.117, 3.907, 6.333], [5.109, 5.967, 0.584], [2.668, 1.109, 1.534], [3.598, 2.622, 3.485], [1.236, 9.429, 1.083], [6.047, 2.01, 3.037], [7.191, 10.598, 9.862], [0.484, 1.744, 6.774], [9.672, 8.285, 3.543], [8.062, 2.219, 1.376], [2.794, 1.291, 9.474], [7.624, 3.277, 8.495], [0.6, 0.938, 10.535], [3.386, 3.601, 0.715], [5.205, 1.073, 0.107], [9.038, 1.836, 9.769]], "Ti": [[4.163, 4.697, 9.941], [9.672, 1.335, 0.692], [6.405, 4.631, 8.009], [2.281, 1.101, 3.419], [1.04, 6.161, 0.896], [7.129, 3.69, 2.349], [2.055, 10.424, 10.431], [10.505, 8.638, 10.513], [5.718, 7.646, 4.44], [0.828, 5.806, 5.438], [6.811, 6.595, 0.392], [4.211, 7.186, 7.284], [7.661, 9.403, 0.698]], "Zr": [[7.341, 10.329, 6.805], [6.935, 2.182, 10.155], [9.591, 2.889, 7.811]]}}, "run_times": ["melt and quench on the learned potential PET-MAD-S 1.6 (with VASP's single points, to correct its pressure), 6 runs (99 to 102 atoms): 3,939 to 11,639 s each on 4 vCPUs (AMD EPYC, Intel Xeon).", "r²SCAN+rVV10 relaxation in VASP, 6 runs (99 to 102 atoms): 440 to 8,438 s each on 16 vCPUs (AMD EPYC, Intel Xeon).", "r²SCAN response to a field in VASP, 4 runs (99 to 102 atoms): 894 to 2,220 s each on 16 vCPUs (AMD EPYC, Intel Xeon).", "r²SCAN+rVV10 force constants in VASP, 4 runs (99 to 102 atoms): 765 to 1,383 s each on 16 vCPUs (AMD EPYC).", "r²SCAN+rVV10 elastic constants in VASP, 6 runs (99 to 102 atoms): 1,147 to 3,024 s each on 16 vCPUs (AMD EPYC, Intel Xeon).", "HSE06 levels in VASP, 4 runs (99 to 102 atoms): 258 to 375 s each on 16 vCPUs (AMD EPYC, Intel Xeon).", "r²SCAN optical spectrum in VASP, 4 runs (99 to 102 atoms): 631 to 1,070 s each on 16 vCPUs (AMD EPYC, Intel Xeon)."]}